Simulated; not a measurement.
{"formula": "Ca2Pd6Si", "space_group": "R-3m", "property": "relaxed structure and formation energy", "method": {"name": "r²SCAN", "program": "dft", "known_error": "On alloys and other crystals with few anions or none in our tests, it missed measured formation enthalpies by 0.05 eV per atom and volumes by 1.5% on average. Its competing phases and elements may have used any of our builds. Put on one zero, their energies agreed within 0.13 meV per atom in nine of ten, but about one magnetic run in fifty ended in another state."}, "notes": ["A learned potential took the relaxation's first steps, and DFT finished it. No distortion of lower symmetry was looked for, except any that an order of spins or orbitals brings, so the crystal may be unstable against one.", "The hull is built from a list of measured and predicted phases of these elements, in the same method. Most of those were relaxed by a learned potential and then loosely by DFT, which in a few left the potential's cell as it was.", "In our tests the cohesive energies of 22 transition metals missed by 0.4 eV per atom on average, and a compound carries its elements' errors in proportion.", "The states at the Fermi level are averaged over about 0.1 eV.", "The formation energy is relative to fcc Ca, fcc Pd (ferromagnetic in r²SCAN, unlike the real metal; the moments lower that metal by about 10 meV per Pd atom) and diamond Si.", "Our list of phases has no other structure of this formula, so none was compared."], "structure": {"cell": {"a": 5.825, "c": 16.047}, "sites": [["Ca", "6c", 0, 0, 0.264], ["Pd", "18h", 0.1618, 0.8382, 0.5693], ["Si", "3a", 0, 0, 0]], "relaxed_in": "r²SCAN", "before_relaxation": {"source": "a calculated one from the Alexandria database", "space_group": "R-3m", "cell": {"a": 5.984, "c": 15.596}, "sites": [["Ca", "6c", 0, 0, 0.2565], ["Pd", "18h", 0.1579, 0.8421, 0.5733], ["Si", "3a", 0, 0, 0]]}}, "values": {"formation_energy_eV_per_atom": -0.775, "energy_above_hull_meV_per_atom": 0, "cohesive_energy_eV_per_atom": 4.49, "band_gap_eV": 0.0, "states_at_fermi_level_per_eV_per_atom": 0.2, "unenhanced_sommerfeld_coefficient_mJ_per_K2_per_mol_of_atoms": 0.48, "density_g_per_cm3": 7.89, "volume_Å3_per_atom": 17.46, "magnetic_order": "none", "dimensions_of_bonding": 3, "is_polar": false, "nearest_neighbours_Å": {"Pd–Si": 2.33, "Ca–Pd": 2.95}, "neighbours": {"Ca": "12 Pd (6 at 2.95, 3 at 3.13 and 3 at 3.18 Å)", "Pd": "1 Si at 2.33 Å, 6 Pd (2 at 2.76, 2 at 2.83 and 2 at 3.00 Å) and 4 Ca (2 at 2.95, 1 at 3.13 and 1 at 3.18 Å)", "Si": "6 Pd at 2.33 Å [octahedron, angles 80 to 100°]"}, "shortest_distances_of_other_pairs_Å": {"Ca–Si": 3.54}, "lowest_mixture_of_other_formulas": [{"formula": "CaPd2", "space_group": "Fd-3m", "share_of_atoms": 0.476, "formation_energy_eV_per_atom": -0.716, "structure_is_from": "the Materials Project"}, {"formula": "Ca3Pd20Si6", "space_group": "Fm-3m", "share_of_atoms": 0.46, "formation_energy_eV_per_atom": -0.747, "structure_is_from": "Alexandria"}, {"formula": "CaPd2Si", "space_group": "Pnma", "share_of_atoms": 0.064, "formation_energy_eV_per_atom": -0.846, "structure_is_from": "OQMD"}], "energy_above_that_mixture_meV_per_atom": -37}, "notes_on_the_results": {"notes": ["The relaxed crystal is itself among the listed phases, one from Alexandria.", "No lower state came from starting with parallel spins.", "Its electrons could fill whole bands, but these overlap the next by at least 1.37 eV."]}, "run_times": {"relaxation_and_ground_state": ["The learned potential PET-MAD, first guess at the structure, which DFT may not use (9 atoms): 20 s on 4 vCPUs (Intel Xeon).", "r²SCAN single point, 5 runs (9 atoms): from 7 s (6×6×6 k-mesh, light settings) to 26 s (675 k-points) on 4 vCPUs, summing to 69 s.", "r²SCAN relaxation (9 atoms, 320 k-points, 10 steps): 35 s on 4 vCPUs (Intel Xeon Platinum 8488C).", "r²SCAN single point with band energies (9 atoms, 7×7×7 k-mesh, bands at 162 k-points): 30 s on 4 vCPUs (AMD EPYC).", "Together these used 10 vCPU-minutes."]}}